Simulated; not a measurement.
{"formula": "BaAgTe2", "space_group": "P4/nmm", "property": "optical response and colour of a metal", "method": {"name": "r²SCAN+rVV10", "program": "dft", "known_error": "In our tests on 21 metals, its reflectance near 633 nm missed the measured one by 4 percentage points in the median, but by 19 to 28 in copper, TiN and AuAl₂, and in an earlier test by 38 in VN."}, "notes": ["The spectrum is that of independent particles, without local fields or spin–orbit coupling. The free electrons' damping isn't calculated, but taken as 0.1 eV. The transitions between bands are smeared by 0.1 eV, and their lifetimes, which would smooth peaks and dips, are left out.", "A reflectance is a flat surface's at normal incidence, and the colour is that of its mirror reflection in daylight. They and ε are means over polarisations. The film is free-standing and has that mean ε, and the sunlight is AM1.5G. The sphere is far smaller than the wavelength, and a value for a range is a mean over photon energy. The dip is the lowest clear local minimum from 390 to 750 nm, and its place is only rough.", "r²SCAN+rVV10 puts the filled d bands of Ag too high, so any transitions from them begin too low, in a true metal by some tenths of an eV.", "The lowest plasmon is taken as the first energy at which ε₁ rises through zero with an ε₂ under 2, or under 5 if that zero is sharp. The strongest peak of energy loss can lie far higher."], "structure": {"origin_choice": 2, "cell": {"a": 4.706, "c": 11.246}, "sites": [["Ag", "2a", 0.75, 0.25, 0], ["Ba", "2c", 0.25, 0.25, 0.2726], ["Te", "2b", 0.75, 0.25, 0.5], ["Te", "2c", 0.25, 0.25, 0.8481]], "relaxed_in": "r²SCAN+rVV10", "starting_structure": "a calculated one from the Alexandria database"}, "values": {"unscreened_plasma_energy_of_free_electrons_eV": 4.32, "least_unscreened_plasma_energy_over_polarisations_eV": 0.06, "polarisation_of_plasmon_and_onset": "across c", "lowest_plasmon_eV": 1.82, "interband_onset_eV": 1.24, "width_of_clear_window_above_plasmon_eV": 0.21, "reflectance_percent": {"450 nm": 29, "550 nm": 19, "633 nm": 13, "650 nm": 13}, "permittivity_at_633_nm": {"ε1": 4.4, "ε2": 1.3}, "dip_in_reflectance": {"wavelength_nm": 640, "reflectance_percent": 13}, "interband_ε2": {"0.5 eV": 0.1, "0.75 eV": 0.07, "1 eV": 0.22, "1.25 eV": 1.1, "1.5 eV": 1.1, "2 eV": 1.1, "3 eV": 6.7, "5 eV": 8.7}, "colour_CIELAB": {"L*": 50, "a*": -1, "b*": -17, "C*": 17}, "sunlight_absorbed_by_an_opaque_piece_percent": 56, "daylight_through_a_10_nm_film_percent": 77, "width_of_hyperbolic_range_eV": 1.41, "absorption_of_a_small_sphere_in_water_um2_per_um3": {"400 to 700 nm": 6.8, "700 to 1350 nm": 21}, "mean_interband_ε2_from_800_to_2500_nm": 0.52}, "ground_state": {"method": "r²SCAN+rVV10", "program": "dft", "energy_above_hull_meV_per_atom": 37, "magnetic_order": "none"}, "notes_on_the_results": {"notes": ["The free electrons' plasma energy is 4.32 eV (5.3 across c and 0.1 along c). The plasmon is given for light polarised across c, where the crystal conducts best. With the transitions between bands, the lowest plasmon lies at 1.82 eV, where that polarisation's ε₁ rises through zero and ε₂, with the free electrons' part, is 1.2. By axis, the lowest plasmons are: 1.82 eV across c and none under 8 eV (a zero at 5.25 eV is too damped) along c.", "Up to 8 eV, the mean ε₂ of the transitions between bands has local peaks of 10 at 3.4 eV and 9.9 at 4.2 eV. For light polarised across c, the ε₂ of the transitions between bands first reaches 1 at 1.24 eV. It stays under 1 from the plasmon up to 2.03 eV, which is a clear window of 0.21 eV.", "At 633 nm, by axis, ε is 1.5 + 1.3i across c and 10 + 1.3i along c. Depending on the polarisation, it reflects 6% across c and 27% along c, a contrast of 22 points by the unrounded values.", "Between 0.5 and 5 eV, a small sphere of it in water absorbs with its most prominent peak at 1.57 eV, where its cross-section for each volume is 71 μm² per μm³ and ε is −3.4 + 1.6i for the polarisation that absorbs most. The sphere's plasmon needs ε₁ near −3.5 and a small ε₂.", "From 0.3 eV, the lowest energy that is looked at, to 1.71 eV the crystal is hyperbolic: ε₁ is negative for one polarisation and positive for another, and in both larger in size than ε₂. The loss matters least at 0.92 eV, where ε is −25 + 3.7i across c and 9.4 + 0.14i along c. Its upper end is set by the negative ε₁, and just beyond it ε is −1.3 + 1.3i across c."]}, "run_times": {"this_property": ["r²SCAN+rVV10 single point with independent-particle optics (8 atoms, 256 k-points, 128-point k-mesh for the optics, 140 bands, k·p interpolation between the k-points): 83 s on 4 vCPUs (AMD EPYC)."]}}